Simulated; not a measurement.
{"formula": "BiTh2N2", "space_group": "I4/mmm", "property": "Bader charges", "method": {"name": "r²SCAN, with Bader's analysis of the density", "program": "our DFT code", "known_error": "In our tests on over 100 crystals, our DFT code's and VASP's mean charges of an element differed by 0.01 e in the median, and by about 0.3 e at most, in perchlorates, where our DFT code's match a calculation with all the electrons."}, "notes": ["A Bader charge is not an oxidation state: in a salt it's usually smaller, and in an alloy it also counts how the atoms share the space.", "Our own script averages the atoms' charges, and gives any maximum of the density on a bond between two like atoms of a non-metal or metalloid to those atoms.", "Electrons between the atoms, as in an electride, count as an atom's unless the density has a maximum there.", "The values leave out spin–orbit coupling."], "structure": {"cell": {"a": 4.071, "c": 14.131}, "sites": [["Bi", "2a", 0, 0, 0], ["Th", "4e", 0, 0, 0.3313], ["N", "4d", 0, 0.5, 0.25]], "relaxed_in": "r²SCAN", "starting_structure": "a measured one from the Crystallography Open Database"}, "values": {"mean_charges_e": {"Bi": -1.14, "Th": 2.3, "N": -1.73}, "mean_basin_volumes_Å3": {"Bi": 45.2, "Th": 21.8, "N": 14.2}}, "ground_state": {"method": "r²SCAN", "program": "our DFT code", "energy_above_hull_meV_per_atom": 0, "magnetic_order": "none"}, "run_times": {"this_property": ["Our DFT code, r²SCAN single point with Bader charges (5 atoms, 800 k-points): 11 s on 4 vCPUs (AMD EPYC)."]}}